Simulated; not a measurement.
{"formula": "CrH2", "space_group": "I4/mmm", "property": "optical response and colour of a metal", "method": {"name": "r²SCAN", "program": "dft", "known_error": "In our tests on 21 metals, its reflectance near 633 nm missed the measured one by 4 percentage points in the median, but by 19 to 28 in copper, TiN and AuAl₂, and in an earlier test by 38 in VN."}, "notes": ["The spectrum is that of independent particles, without local fields or spin–orbit coupling. The free electrons' damping isn't calculated, but taken as 0.1 eV. The transitions between bands are smeared by 0.1 eV, and their lifetimes, which would smooth peaks and dips, are left out.", "A reflectance is a flat surface's at normal incidence, and the colour is that of its mirror reflection in daylight. They and ε are means over polarisations. The film is free-standing and has that mean ε, and the sunlight is AM1.5G. The sphere is far smaller than the wavelength, and a value for a range is a mean over photon energy.", "These are the figures of the magnetic order that is given, and can change much with that order. The plasma energy and colour can be far off if the moments are false.", "The lowest plasmon is taken as the first energy at which ε₁ rises through zero with an ε₂ under 2, or under 5 if that zero is sharp. The strongest peak of energy loss can lie far higher.", "The remaining notes are on the crystal's structure and ground state.", "r²SCAN can give a metal moments that are too large, or that the real one lacks, and can choose the wrong order."], "caution": "The crystal's structure or ground state is in some doubt; see the notes after the results.", "structure": {"cell": {"a": 3.12, "c": 4.142}, "sites": [["Cr", "2a", 0, 0, 0], ["H", "4d", 0, 0.5, 0.25]], "relaxed_in": "r²SCAN", "starting_structure": "a calculated one from the Materials Project"}, "values": {"unscreened_plasma_energy_of_free_electrons_eV": 2.55, "least_unscreened_plasma_energy_over_polarisations_eV": 2.44, "polarisation_of_plasmon_and_onset": "along c", "lowest_plasmon_eV": 7.4, "interband_onset_eV": null, "reflectance_percent": {"450 nm": 41, "550 nm": 46, "633 nm": 47, "650 nm": 48}, "permittivity_at_633_nm": {"ε1": 3.3, "ε2": 16}, "interband_ε2": {"0.5 eV": 21, "0.75 eV": 23, "1 eV": 17, "1.25 eV": 17, "1.5 eV": 17, "2 eV": 16, "3 eV": 9.2, "5 eV": 5.4}, "colour_CIELAB": {"L*": 74, "a*": 0, "b*": 6, "C*": 6}, "sunlight_absorbed_by_an_opaque_piece_percent": 54, "daylight_through_a_10_nm_film_percent": 31, "width_of_hyperbolic_range_eV": 0.0, "absorption_of_a_small_sphere_in_water_um2_per_um3": {"400 to 700 nm": 18, "700 to 1350 nm": 5.5}, "mean_interband_ε2_from_800_to_2500_nm": 19}, "ground_state": {"method": "r²SCAN", "program": "dft", "energy_above_hull_meV_per_atom": 0, "magnetic_order": "antiferromagnetic"}, "notes_on_the_results": {"notes": ["The free electrons' plasma energy is 2.55 eV (2.4 across c and 2.8 along c). The plasmon is given for light polarised along c, where the crystal conducts best. That polarisation's ε₁ first rises through zero at 0.61 eV, but with an ε₂ of 18 that is too damped to count as a plasmon. The lowest zero that is sharp, or has little loss, is the plasmon at 7.40 eV. By axis, the lowest plasmons are: none under 8 eV (a zero at 0.35 eV is too damped) across c and 7.40 eV (a zero at 0.61 eV is too damped) along c.", "Up to 8 eV, the mean ε₂ of the transitions between bands has local peaks of 26 at 0.6 eV, 19 at 1.7 eV and 5.0 at 6.4 eV. For light polarised along c, the ε₂ of the transitions between bands is already over 1 at 0.3 eV, the lowest energy that is looked at, so no onset is given. A clear window, in which it stays under 1 just above the plasmon, is looked for only where the plasmon lies under 5 eV.", "Between 0.5 and 5 eV, a small sphere of it in water absorbs with its most prominent peak at 3.47 eV, where its cross-section for each volume is 38 μm² per μm³ and ε is −0.03 + 6.4i for the polarisation that absorbs most. By 5 eV that cross-section has risen further, to 74. The sphere's plasmon needs ε₁ near −3.5 and a small ε₂.", "From 4.50 eV to 5.41 eV, ε₁ is negative for one polarisation and positive for another, and that is the widest of several such stretches. But to count as hyperbolic it has to be larger in size than ε₂ in both, and no such range is 0.05 eV wide. Within that stretch it comes nearest at 5.04 eV, where ε is −1.2 + 4.6i across c and 2.7 + 6.6i along c.", "The remaining notes are on the crystal's structure and ground state.", "The crystal's relaxation began in space group Fm-3m with 3 atoms in the primitive cell, and didn't keep that symmetry.", "Against the structure on which the magnetic orders were first compared, the lowest one's relaxation strains the crystal by up to 4.6%."]}, "run_times": {"this_property": ["r²SCAN single point with independent-particle optics (6 atoms, 5,324 k-points, 27 empty bands, spin-polarised): 50 s on 16 vCPUs (AMD EPYC)."]}}